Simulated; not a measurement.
{"formula": "Y5Ge2O12", "space_group": "C2/m", "property": "Raman spectrum", "method": {"name": "harmonic modes at Γ, from force constants by displacements in r²SCAN", "program": "The DFT code, with our own scripts for the modes and their symmetries", "known_error": "In our tests on 8 metals, half of 23 measured Raman lines were met within 2.1%, but three were 13 to 15% off."}, "notes": ["Only a few kinds of bond are examined in naming a mode's motion, so it may also stretch others.", "The lines' areas aren't calculated.", "Scattering by magnons is left out.", "The k-points can move a metal's low modes far: in our tests a denser mesh raised one by half in one metal, and made a large imaginary one real in another.", "The remaining notes are on the crystal's structure and ground state.", "r²SCAN can give a metal moments that are too large, or that the real one lacks, and can choose the wrong order."], "caution": "Some of these results are doubtful; see the notes after them.", "structure": {"cell": {"a": 12.229, "b": 5.726, "c": 7.209, "beta": 107.13}, "sites": [["Y", "2a", 0, 0, 0], ["Y", "4i", 0.3059, 0, 0.1427], ["Y", "4i", 0.3061, 0, 0.6637], ["Ge", "4h", 0, 0.2453, 0.5], ["O", "4i", 0, 0, 0.6775], ["O", "4i", 0.4995, 0, 0.6786], ["O", "8j", 0.1531, 0.2495, 0.0757], ["O", "8j", 0.1591, 0.2595, 0.5802]], "relaxed_in": "r²SCAN", "starting_structure": "a calculated one from the Alexandria database"}, "values": {"lines_allowed_by_symmetry": 27, "strongest_line_cm-1": null, "strongest_line_percent_of_area": null, "strongest_line_efficiency_1e-9_per_cm_per_sr": null, "total_efficiency_1e-9_per_cm_per_sr": null, "lines": [{"frequency_cm-1": 146, "symmetry": "Ag", "kinetic_energy_and_motion": "Y 96%"}, {"frequency_cm-1": 153, "symmetry": "Bg", "kinetic_energy_and_motion": "Y 61%, Ge 27%"}, {"frequency_cm-1": 178, "symmetry": "Bg", "kinetic_energy_and_motion": "Ge 66%, O 20%"}, {"frequency_cm-1": 182, "symmetry": "Ag", "kinetic_energy_and_motion": "Y 95%"}, {"frequency_cm-1": 191, "symmetry": "Ag", "kinetic_energy_and_motion": "Y 97%"}, {"frequency_cm-1": 201, "symmetry": "Bg", "kinetic_energy_and_motion": "Ge 66%, Y 25%"}, {"frequency_cm-1": 210, "symmetry": "Ag", "kinetic_energy_and_motion": "Y 89%"}, {"frequency_cm-1": 246, "symmetry": "Bg", "kinetic_energy_and_motion": "Y 88%"}, {"frequency_cm-1": 252, "symmetry": "Ag", "kinetic_energy_and_motion": "O 95%"}, {"frequency_cm-1": 290, "symmetry": "Bg", "kinetic_energy_and_motion": "O 94%"}, {"frequency_cm-1": 319, "symmetry": "Bg", "kinetic_energy_and_motion": "O 92%"}, {"frequency_cm-1": 349, "symmetry": "Ag", "kinetic_energy_and_motion": "Ge 70%, O 20%"}, {"frequency_cm-1": 353, "symmetry": "Bg", "kinetic_energy_and_motion": "O 82%"}, {"frequency_cm-1": 360, "symmetry": "Bg", "kinetic_energy_and_motion": "O 98%"}, {"frequency_cm-1": 364, "symmetry": "Ag", "kinetic_energy_and_motion": "O 90%"}, {"frequency_cm-1": 374, "symmetry": "Ag", "kinetic_energy_and_motion": "O 96%"}, {"frequency_cm-1": 387, "symmetry": "Bg", "kinetic_energy_and_motion": "O 97%"}, {"frequency_cm-1": 418, "symmetry": "Bg", "kinetic_energy_and_motion": "O 99%"}, {"frequency_cm-1": 431, "symmetry": "Ag", "kinetic_energy_and_motion": "O 92%"}, {"frequency_cm-1": 457, "symmetry": "Ag", "kinetic_energy_and_motion": "O 98%"}, {"frequency_cm-1": 507, "symmetry": "Ag", "kinetic_energy_and_motion": "O 99%"}, {"frequency_cm-1": 536, "symmetry": "Bg", "kinetic_energy_and_motion": "O 99%; stretches Ge–O"}, {"frequency_cm-1": 547, "symmetry": "Ag", "kinetic_energy_and_motion": "O 99%"}, {"frequency_cm-1": 553, "symmetry": "Ag", "kinetic_energy_and_motion": "O 99%"}, {"frequency_cm-1": 613, "symmetry": "Bg", "kinetic_energy_and_motion": "O 91%; stretches Ge–O"}, {"frequency_cm-1": 640, "symmetry": "Ag", "kinetic_energy_and_motion": "O 99%; stretches Ge–O"}, {"frequency_cm-1": 681, "symmetry": "Ag", "kinetic_energy_and_motion": "O 99%; stretches Ge–O"}], "optical_modes_by_where_symmetry_allows_them": {"Raman": "15Ag + 12Bg", "infrared": "11Au + 16Bu"}}, "ground_state": {"method": "r²SCAN", "program": "dft", "energy_above_hull_meV_per_atom": 36, "magnetic_order": "ferromagnetic"}, "notes_on_the_results": {"notes": ["In r²SCAN the crystal has no gap, so any laser would be in resonance.", "A separate calculation of its harmonic spectrum, by frozen waves, found no imaginary mode at its own wavevectors.", "The remaining notes are on the crystal's structure and ground state.", "The crystal's carriers and moments are those of holes in its anions' p bands. A functional without exact exchange spreads such holes too far, and so can a hybrid on the same symmetric structure. A real crystal would probably trap them, on single anions or in bonds between two, and not be a magnetic metal."]}, "run_times": {"this_property": ["r²SCAN finite-difference Γ-point phonons with their ground state (19 atoms, 450 k-points, spin-polarised): 64 min on 16 vCPUs (AMD EPYC)."]}}